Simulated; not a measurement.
{"formula": "HoWO4Br", "space_group": "P-1", "property": "elastic stiffness", "method": {"name": "r²SCAN, from the stresses under strains of about 1% with the atoms relaxed, at 0 K", "program": "our DFT code", "known_error": "In our tests of r²SCAN on semiconductors and insulators without moments, the bulk modulus was typically 6% from the measured one (167 crystals), and the shear modulus 4%, mostly too high (57)."}, "notes": ["The constants are the independent ones, in Voigt's notation, with x along a and y in the plane of a and b.", "The first three moduli are a polycrystal's, as Hill's means of Reuss's and Voigt's bounds, and they give the sound speeds and the Debye temperature. The hydrostatic bulk modulus is a single crystal's, in the limit of zero pressure. The minimum conductivity is Cahill's estimate of what vibrations alone would carry in the same solid fully disordered, at high temperature, and isn't the crystal's.", "An elastically stable crystal can still have unstable vibrations.", "With 4f held in the core, any softening from those electrons' order or their response to a strain is left out. In our tests on 19 such crystals of trivalent lanthanides, eight of them elements, the bulk modulus was typically 4% from the measured one.", "The values leave out spin–orbit coupling.", "The remaining notes are on the crystal's structure and ground state.", "Ho is calculated as trivalent, with its 4f electrons held in the core, so their moment and levels are left out. Its PAW file is pslibrary's, regenerated with an added f projector that was set by agreement with VASP.", "The gap in r²SCAN is usually too narrow, but the 4f levels that are left out, above all Pr's and Tb's, can really lie inside a wide gap, and make the real one narrower still.", "The ground state's values with spin–orbit coupling are our DFT code's without it, plus the changes that VASP finds in r²SCAN, since our DFT code can't add it with our PAW files that hold 4f electrons in the core."], "structure": {"cell": {"a": 6.936, "b": 7.213, "c": 10.828, "alpha": 102.52, "beta": 108.31, "gamma": 95.06}, "sites": [["Ho", "2i", 0.1235, 0.336, 0.2348], ["Ho", "2i", 0.1674, 0.1014, 0.7317], ["W", "2i", 0.2244, 0.8168, 0.1329], ["W", "2i", 0.2676, 0.585, 0.6253], ["O", "2i", 0.0913, 0.0092, 0.1847], ["O", "2i", 0.149, 0.6283, 0.1981], ["O", "2i", 0.1572, 0.7791, 0.7033], ["O", "2i", 0.1519, 0.7369, 0.9566], ["O", "2i", 0.1607, 0.5018, 0.4467], ["O", "2i", 0.229, 0.3931, 0.6969], ["O", "2i", 0.4654, 0.3474, 0.3333], ["O", "2i", 0.5064, 0.1096, 0.7964], ["Br", "2i", 0.2359, 0.9887, 0.4786], ["Br", "2i", 0.3133, 0.2782, 0.0172]], "relaxed_in": "r²SCAN", "starting_structure": "a calculated one from the Materials Project"}, "values": {"bulk_modulus_GPa": 58.1, "shear_modulus_GPa": 26.3, "young_modulus_GPa": 68.6, "poisson_ratio": 0.3, "elastically_stable": true, "elastic_constants_GPa": {"C11": 96.8, "C12": 23.2, "C13": 40.2, "C22": 134, "C23": 25.7, "C33": 120, "C44": 15.4, "C55": 27.0, "C66": 17.9, "C14": -1.7, "C15": 4.9, "C16": 4.9, "C24": 4.0, "C25": -1.3, "C26": 2.6, "C34": 4.0, "C35": 3.9, "C36": 0.6, "C45": 1.8, "C46": 2.3, "C56": 4.0}, "density_g_per_cm3": 6.61, "hydrostatic_bulk_modulus_GPa": 57.4, "bulk_modulus_bounds_GPa": [57.4, 58.8], "shear_modulus_bounds_GPa": [23.2, 29.5], "universal_anisotropy_index": 1.4, "bulk_over_shear_modulus": 2.21, "young_moduli_along_x_y_z_GPa": [79.2, 124, 100.0], "linear_compressibilities_along_x_y_z_per_TPa": [7.19, 5.38, 4.86], "longitudinal_sound_speed_km_per_s": 3.75, "transverse_sound_speed_km_per_s": 2.0, "mean_sound_speed_km_per_s": 2.23, "debye_temperature_K": 255, "minimum_lattice_thermal_conductivity_W_per_m_K": 0.64}, "ground_state": {"method": "r²SCAN", "program": "our DFT code", "energy_above_hull_meV_per_atom": 0, "magnetic_order_without_4f_moments": "none"}, "run_times": {"this_property": ["Our DFT code, r²SCAN relaxation in a fixed cell for the elastic constants, 13 runs (28 atoms, 48 k-points): from 24 s (3 steps) to 60 s (6 steps) on 16 vCPUs (AMD EPYC), summing to 11 min."]}}